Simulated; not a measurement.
{"formula": "BaNbO3", "space_group": "Pm-3m", "property": "a calculation that gave no result", "of": {"calculation": "a core-hole calculation", "settings": {"element": "Nb", "functional": "hse06"}}, "method": {"name": "a core-hole calculation in HSE06, for the crystal as relaxed in r²SCAN", "program": "dft"}, "structure": {"cell": {"a": 4.1}, "sites": [["Ba", "1a", 0, 0, 0], ["Nb", "1b", 0.5, 0.5, 0.5], ["O", "3c", 0, 0.5, 0.5]], "relaxed_in": "r²SCAN", "starting_structure": "a calculated one from the Materials Project"}, "ground_state": {"method": "r²SCAN", "program": "dft", "energy_above_hull_meV_per_atom": 0, "magnetic_order": "none"}, "notes_on_the_results": {"notes": ["The DFT code gave no binding energy, since with the hole the supercell's moments or occupations changed by more than it allows for a hole."]}, "run_times": {"this_calculation": ["HSE06 single point (5 atoms, 432 k-points): 23 s on 16 vCPUs (AMD EPYC).", "HSE06 ΔSCF core-level binding energy from a ground state and a spin-polarised core-hole run, with its final state rejected (40 atoms, 54 k-points): 13 min on 16 vCPUs (AMD EPYC).", "Together these used 3.4 vCPU-hours."]}}